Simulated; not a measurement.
{"formula": "Sc5MgAg4", "space_group": "P4/mmm", "property": "Bader charges", "method": {"name": "r²SCAN, with Bader's analysis of the density", "program": "our DFT code", "known_error": "In our tests on over 100 crystals, our DFT code's and VASP's mean charges of an element differed by 0.01 e in the median, and by about 0.3 e at most, in perchlorates, where our DFT code's match a calculation with all the electrons."}, "notes": ["Sites are numbered by element in the order of the structure's list, and are given only where an element's atoms differ by 0.05 e or more.", "A Bader charge is not an oxidation state: in a salt it's usually smaller, and in an alloy it also counts how the atoms share the space.", "Our own script averages the atoms' charges, and gives any maximum of the density on a bond between two like atoms of a non-metal or metalloid to those atoms.", "Electrons between the atoms, as in an electride, count as an atom's unless the density has a maximum there."], "structure": {"cell": {"a": 3.439, "c": 17.408}, "sites": [["Sc", "1a", 0, 0, 0], ["Sc", "2g", 0, 0, 0.1944], ["Sc", "2g", 0, 0, 0.3879], ["Mg", "1d", 0.5, 0.5, 0.5], ["Ag", "2h", 0.5, 0.5, 0.097], ["Ag", "2h", 0.5, 0.5, 0.2944]], "relaxed_in": "r²SCAN", "starting_structure": "a calculated one from the Alexandria database"}, "values": {"mean_charges_e": {"Sc": 1.44, "Mg": -0.4, "Ag": -1.7}, "charges_of_unlike_sites_e": {"Sc1": 1.55, "Sc2": 1.55, "Sc3": 1.28, "Ag1": -1.55, "Ag2": -1.84}, "mean_basin_volumes_Å3": {"Sc": 13.2, "Mg": 23.3, "Ag": 29.1}}, "ground_state": {"method": "r²SCAN", "program": "our DFT code", "energy_above_hull_meV_per_atom": 6, "magnetic_order": "none"}, "run_times": {"this_property": ["Our DFT code, r²SCAN single point with Bader charges (10 atoms, 392 k-points): 28 s on 4 vCPUs (AMD EPYC)."]}}